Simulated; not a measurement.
{"material": "amorphous Ti₃₈Si₃₄Ge₂₈ oxide", "family": "optical oxide films and glasses", "design": {"base": "Si", "second": "Ge", "second_percent": 28, "third": "Ti", "third_percent": 38, "fourth": null, "fourth_percent": 0}, "nominal_atomic_percent": {"Ge": 9.33, "O": 66.67, "Si": 11.33, "Ti": 12.67}, "method": "One cell of this glass, which learned potentials quenched from the melt and DFT then relaxed. One cell's values scatter about the glass's. Springs kept the hot anions from pairing. So fast a quench leaves more disorder than a real glass has, and the composition may really crystallise or unmix. VASP then calculated the cells in r²SCAN+rVV10 at one k-point, without spin. A cell counts as relaxed if no force is over 0.15 eV/Å. A learned potential proposes how the ions follow a strain or a field, and directions in which it slides are pinned. That can leave one cell's modulus a fifth too high. The moduli are Voigt's averages, an upper bound. Neighbours are counted within 1.32 times the cation's usual distance to its three nearest anions, and their means are over the cations. The mean bond length averages each kind of bond's median. The formation energy is from the elements' crystals and molecules, whose runs had their own cutoff and k-meshes, with no correction. The electrons' responses are plain r²SCAN's. The spectrum is of independent electrons on a finer mesh, with the empty bands raised by HSE06's shift. Tauc's line is fitted where α is 30,000 to 200,000 per cm, and no gap is given where it ends well below the cells' lowest transitions. The index is at 633 nm, from ε∞ in a finite field, with that spectrum's dispersion.", "check_against_measurements": {"summary": "Against measurements on dense films and bulk glasses of oxides and oxynitrides, this method's mean error, and its root-mean-square error in a change, were: density 1% low and 5% (45 cases); Young's modulus 18% low and 21% (29 cases); index 1% high and 3% (34 cases); dielectric constant κ 3% low and 37% (76 cases); Tauc gap 13% low and 23% (31 cases, and 1 with no value). Over amorphous materials of all sorts, they were 1% high and 2% for 50 bond lengths, and 1% high and 13% for 53 coordination numbers. No formation energy or thermal conductivity was compared.", "properties": {"density": {"bar": "met", "least_change_taken_as_resolved": "12%"}, "Young's modulus": {"bar": "missed, with an error in a change of 21% (23% among films), against a bar of 11% and 64% for predicting no change", "least_change_taken_as_resolved": "26%"}, "refractive index": {"bar": "missed, with an error in a change of 4.1% among films, against a bar of 3.5% and 19% for predicting no change", "least_change_taken_as_resolved": "7%"}, "dielectric constant κ": {"bar": "missed, with an error in a change of 37% (45% among films), against a bar of 15% and 90% for predicting no change", "least_change_taken_as_resolved": "57%"}, "Tauc gap": {"bar": "missed, with an error in a change of 23%, against a bar of 9% and 39% for predicting no change", "least_change_taken_as_resolved": "26%"}, "mean bond length": {"bar": "missed, with an error in a change of 2.7% among films, against a bar of 2% and 22% for predicting no change", "least_change_taken_as_resolved": "4%"}, "mean coordination number": {"bar": "missed, with an error in a change of 13% (15% among films), against a bar of 10% and 69% for predicting no change", "least_change_taken_as_resolved": "17%"}}}, "atoms_in_the_cell": {"Ge": 9, "O": 64, "Si": 11, "Ti": 12}, "density_g_per_cm3": 3.067, "youngs_modulus_gpa": 61.515, "mean_coordination": 4.188, "mean_bond_length_angstrom": 1.738, "formation_energy_ev_per_atom": -2.717, "static_dielectric_constant": 6.654, "refractive_index": 1.747, "tauc_gap_ev": 5.002, "bulk_modulus_gpa": 41.921, "shear_modulus_gpa": 24.499, "electronic_dielectric_constant": 2.964, "hse06_gap_between_levels_at_gamma_ev": 4.631, "failures": [], "structure_from_the_learned_potential": {"cubic_cell_side_angstrom": 11.117, "positions_angstrom": {"Ge": [[2.412, 2.603, 1.939], [9.098, 8.902, 7.655], [6.058, 1.15, 6.566], [4.771, 8.547, 8.457], [8.898, 2.369, 7.455], [10.031, 7.195, 9.747], [10.177, 9.167, 0.956], [3.248, 5.466, 3.179], [3.351, 10.02, 10.761]], "O": [[8.482, 10.401, 8.29], [8.572, 1.776, 9.077], [10.662, 0.215, 9.531], [10.554, 10.795, 1.403], [10.737, 1.709, 3.817], [1.494, 0.339, 7.537], [6.797, 10.438, 1.842], [7.105, 5.897, 2.752], [3.766, 9.6, 7.443], [4.168, 6.929, 8.647], [8.39, 5.753, 5.028], [8.225, 3.643, 3.44], [6.191, 10.7, 5.793], [10.881, 9.118, 7.636], [8.789, 8.696, 2.034], [6.32, 8.554, 7.63], [1.181, 2.787, 8.371], [6.185, 1.029, 0.007], [3.362, 10.233, 4.724], [10.685, 6.567, 6.473], [4.725, 8.226, 5.494], [0.305, 8.014, 1.336], [3.349, 9.791, 1.367], [3.459, 0.578, 10.27], [10.823, 4.121, 4.963], [8.432, 8.699, 6.043], [4.435, 4.564, 7.438], [0.486, 6.955, 9.077], [5.624, 0.995, 8.231], [5.371, 5.561, 0.676], [4.865, 2.12, 5.759], [10.365, 1.581, 6.926], [2.19, 5.887, 7.263], [9.314, 6.225, 10.99], [4.6, 6.559, 3.006], [4.091, 2.221, 1.741], [6.236, 7.937, 1.452], [1.517, 3.4, 3.241], [1.874, 9.531, 9.916], [1.906, 6.535, 3.374], [4.767, 9.229, 10.062], [1.979, 8.35, 6.127], [6.15, 4.549, 4.905], [3.427, 4.556, 4.657], [9.945, 8.863, 10.386], [2.76, 4.849, 9.578], [6.451, 3.379, 1.574], [9.814, 10.273, 4.107], [1.668, 2.656, 0.338], [9.16, 4.087, 7.384], [7.154, 8.725, 3.879], [3.182, 4.49, 1.716], [10.809, 5.298, 1.848], [1.43, 2.292, 5.714], [7.597, 1.971, 6.373], [8.183, 1.494, 1.83], [8.962, 3.764, 0.846], [11.009, 4.419, 10.405], [8.811, 7.404, 8.49], [8.424, 10.958, 10.906], [1.151, 9.738, 3.333], [1.872, 0.893, 2.602], [4.774, 3.182, 10.215], [10.307, 7.435, 3.94]], "Si": [[5.803, 6.445, 1.923], [7.981, 3.094, 1.934], [3.429, 5.54, 8.264], [10.037, 4.891, 0.483], [3.382, 9.113, 5.908], [7.161, 8.95, 2.25], [0.854, 1.789, 7.146], [0.575, 2.86, 4.433], [9.034, 0.265, 9.473], [7.391, 0.466, 0.876], [7.428, 4.942, 4.015]], "Ti": [[4.991, 1.442, 9.869], [1.455, 3.641, 9.963], [4.865, 3.757, 0.827], [9.767, 5.115, 5.998], [0.764, 10.305, 8.711], [2.726, 10.42, 2.994], [11.113, 0.079, 3.085], [1.004, 7.228, 7.271], [9.102, 8.701, 4.245], [0.302, 6.791, 2.666], [6.365, 8.943, 5.815], [4.692, 3.935, 5.744]]}}, "structure_relaxed_by_dft": {"cubic_cell_side_angstrom": 11.151, "positions_angstrom": {"Ge": [[2.419, 2.621, 1.948], [9.126, 8.942, 7.668], [6.078, 1.16, 6.603], [4.784, 8.581, 8.475], [8.932, 2.385, 7.494], [10.064, 7.228, 9.767], [10.202, 9.185, 0.969], [3.251, 5.472, 3.196], [3.356, 10.05, 10.79]], "O": [[8.502, 10.44, 8.311], [8.608, 1.784, 9.119], [10.693, 0.2, 9.548], [10.577, 10.818, 1.424], [10.774, 1.711, 3.837], [1.497, 0.342, 7.545], [6.841, 10.466, 1.851], [7.116, 5.912, 2.767], [3.777, 9.642, 7.463], [4.154, 6.966, 8.659], [8.416, 5.769, 5.046], [8.266, 3.663, 3.438], [6.207, 10.743, 5.814], [10.914, 9.162, 7.656], [8.813, 8.71, 2.052], [6.34, 8.587, 7.649], [1.191, 2.794, 8.397], [6.208, 1.028, 0.018], [3.373, 10.275, 4.732], [10.713, 6.609, 6.492], [4.745, 8.272, 5.513], [0.301, 8.034, 1.359], [3.351, 9.828, 1.371], [3.48, 0.584, 10.321], [10.846, 4.138, 4.986], [8.461, 8.736, 6.053], [4.452, 4.596, 7.449], [0.495, 6.991, 9.099], [5.65, 0.989, 8.272], [5.374, 5.566, 0.696], [4.876, 2.134, 5.802], [10.397, 1.594, 6.955], [2.181, 5.894, 7.278], [9.352, 6.235, 11.004], [4.605, 6.566, 3.027], [4.106, 2.223, 1.757], [6.244, 7.957, 1.481], [1.515, 3.411, 3.256], [1.884, 9.561, 9.942], [1.905, 6.542, 3.39], [4.777, 9.259, 10.089], [1.994, 8.382, 6.151], [6.174, 4.538, 4.901], [3.436, 4.549, 4.671], [9.969, 8.886, 10.429], [2.772, 4.862, 9.597], [6.47, 3.382, 1.598], [9.865, 10.281, 4.114], [1.688, 2.669, 0.334], [9.201, 4.107, 7.408], [7.181, 8.756, 3.9], [3.191, 4.491, 1.73], [10.845, 5.307, 1.836], [1.428, 2.313, 5.734], [7.622, 1.982, 6.417], [8.218, 1.502, 1.817], [8.978, 3.784, 0.839], [11.049, 4.421, 10.431], [8.843, 7.436, 8.506], [8.453, 10.984, 10.936], [1.162, 9.781, 3.338], [1.876, 0.904, 2.603], [4.789, 3.189, 10.256], [10.34, 7.44, 3.948]], "Si": [[5.81, 6.459, 1.942], [8.008, 3.102, 1.934], [3.432, 5.563, 8.276], [10.067, 4.898, 0.471], [3.393, 9.158, 5.922], [7.182, 8.971, 2.269], [0.856, 1.796, 7.168], [0.569, 2.875, 4.452], [9.064, 0.263, 9.5], [7.423, 0.46, 0.875], [7.46, 4.953, 4.026]], "Ti": [[5.014, 1.448, 9.909], [1.467, 3.651, 9.988], [4.885, 3.754, 0.842], [9.8, 5.144, 6.027], [0.775, 10.342, 8.726], [2.738, 10.473, 2.998], [11.148, 0.082, 3.097], [1.012, 7.251, 7.289], [9.14, 8.715, 4.252], [0.299, 6.793, 2.67], [6.384, 8.983, 5.835], [4.711, 3.95, 5.76]]}}, "run_times": ["melt and quench on the learned potential PET-MAD-S 1.6 (with VASP's single points, to correct its pressure), 6 runs (96 to 99 atoms): 3,830 to 7,556 s each on 4 vCPUs (AMD EPYC, Intel Xeon).", "r²SCAN+rVV10 relaxation in VASP, 6 runs (96 to 99 atoms): 534 to 2,745 s each on 16 vCPUs (AMD EPYC, Intel Xeon).", "r²SCAN response to a field in VASP, 4 runs (96 to 99 atoms): 1,153 to 2,829 s each on 16 vCPUs (AMD EPYC, Intel Xeon).", "r²SCAN+rVV10 force constants in VASP, 4 runs (96 to 99 atoms): 999 to 1,407 s each on 16 vCPUs (AMD EPYC).", "r²SCAN+rVV10 elastic constants in VASP, 6 runs (96 to 99 atoms): 1,995 to 2,561 s each on 16 vCPUs (AMD EPYC, Intel Xeon).", "HSE06 levels in VASP, 4 runs (96 to 99 atoms): 240 to 453 s each on 16 vCPUs (AMD EPYC, Intel Xeon).", "r²SCAN optical spectrum in VASP, 4 runs (96 to 99 atoms): 808 to 1,225 s each on 16 vCPUs (AMD EPYC).", "r²SCAN response to a field in VASP (again, by damped steps, as the Born charges had missed their sum rule), 2 runs (96 atoms): 2,911 to 3,856 s each on 16 vCPUs (AMD EPYC, Intel Xeon)."]}